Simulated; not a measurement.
{"formula": "YMnSi", "space_group": "P4/nmm", "property": "vacancy", "of": {"defect": "Si vacancy", "charge": 0}, "method": {"name": "r²SCAN supercell, relaxed in a fixed cell", "program": "dft", "known_error": "In 25 pure metals the vacancy's energy was 0.3 eV from the measured one on average and up to 1.1 eV off; no alloy or metallic compound was checked, and of magnetic compounds only two oxides, whose O vacancies were 0.3 and 0.9 eV too high."}, "notes": ["It is in an antiferromagnetic supercell of 48 atoms that repeats every 10.8 Å.", "In the compound the chemical potential of Si is at most its element's, and wherever it is lower, the vacancy costs less by as much.", "The remaining notes are on the crystal's structure and ground state.", "r²SCAN can give a metal moments that are too large, or that the real one lacks, and can choose the wrong order.", "r²SCAN's large moments on Mn made several metals' volumes over 5% too large in our tests."], "values": {"formation_energy_with_its_atom_put_in_its_element_eV": 3.27, "the_same_with_no_atom_moved_eV": 3.35, "element_as": "Si (space group Fd-3m)", "change_of_net_moment_muB": 0.0}, "structure": {"origin_choice": 2, "cell": {"a": 4.025, "c": 7.154}, "sites": [["Y", "2c", 0.25, 0.25, 0.3459], ["Mn", "2a", 0.75, 0.25, 0], ["Si", "2c", 0.25, 0.25, 0.78]], "relaxed_in": "r²SCAN", "starting_structure": "a calculated one from the Materials Project"}, "ground_state": {"method": "r²SCAN", "program": "dft", "energy_above_hull_meV_per_atom": 0, "magnetic_order": "antiferromagnetic"}, "notes_on_the_results": {"notes": ["Relaxing moves the nearest atoms: 4 Mn by 0.04 Å inwards; 4 Y by 0.02 Å outwards.", "A learned potential (PET-OMat) gave DFT its first guess, and found no other low minimum by pushing the atoms around this vacancy."]}, "run_times": {"this_property": ["The learned potential PET-OMat, relaxations of a supercell with a vacancy (47 atoms, 1 defect position): 29 s on 16 vCPUs (AMD EPYC).", "r²SCAN relaxation in a fixed cell, 2 runs (16 k-points, spin-polarised, 4 steps): 46 s (47 atoms) and 47 s (48 atoms) on 16 vCPUs (AMD EPYC).", "r²SCAN single point, 2 runs (6 atoms, spin-polarised): 13 s (128 k-points) and 40 s (1,152 k-points) on 4 vCPUs (AMD EPYC).", "r²SCAN single point, 2 runs (47 atoms, spin-polarised): 36 s (16 k-points) and 3.1 min (144 k-points) on 16 vCPUs (AMD EPYC).", "Together these used 95 vCPU-minutes.", "Its runs, timed or not, include those on the perfect crystal, but not any shared ones behind its element's energy."]}}